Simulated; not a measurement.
{"material": "amorphous SiO₂/largely crystalline HfO₂ with an oxide layer of 50% In and 50% La, at 10.9×10¹⁴ cations/cm²", "family": "thinner and thicker dipole layers between amorphous silica and largely crystalline hafnia", "design": {"dopant": "In", "codopant": "La", "share": 50, "cations": 12}, "added_cations_1e14_per_cm2": {"In": 5.44, "La": 5.44}, "method": "Learned potentials made this structure. NEP89 quenched the two films, and PET-MAD relaxed them, and then, with every mass set to 25 u, melted the middle of the stack at 5000 K, held it at 3200 K for 4.5 ps, cooled it to 1400 K in 9 ps and then to 100 K, and relaxed it. r²SCAN at 500 eV (PAW, Γ point, dipole correction) then relaxed it for up to 12 steps, towards 0.12 eV/Å. Atoms tagged 0 stayed where the potentials put them, and those tagged 2 moved as one body. The undoped stacks' and crystalline oxides' values were calculated beforehand in the DFT code, with the same PAW files. A threshold shift is the vacuum step of a blank, which is the same stack with a layer of HfO₂, less this stack's. The blank's layer has as many cations as this one. What HSE06 adds to the blank is taken from a blank with eight. No cell was tested for whether bonds still join the silica to the hafnia.", "check_against_measurements": "At this dose the method failed its check. With La, Al and Y, mean shifts from the blank were 0.37 V off, where predicting no shift gives 0.29, though the three came out in the measured order. From the stack with no layer, which wasn't the check's zero, they were 0.20 V off. The measured values were interpolated or scaled from other doses, and the other elements and quantities are unchecked at this one. No measured shift was compared for In. Measured with La alone, in other stacks: −55 mV for each 10¹⁴/cm² (Suarez-Segovia et al., IEEE Electron Device Letters), and −0.35 V from a cap of unknown dose (Sato et al., VLSI Symposium 2008).", "limits": "There is no silicon channel, gate metal or fixed charge, and the layer was put at the interface by hand. The potentials have no explicit long-range electrostatics. PET-MAD's energies favour large dipoles more than r²SCAN's do, so it probably exaggerates differences between layers. The slab's free faces can set its gap. The melt's height is fixed by an assumed volume for each oxide, which the added thickness mostly repeats.", "note": "This is one small glass. Its step scatters from glass to glass by 0.6 to 1.2 V, depending on the layer, so only the mean of many is a prediction. A state's shares are as the DFT code divides it among the atoms, and another division would give other shares.", "zero_of_the_shifts": "The blank only adds HfO₂ to HfO₂, which should shift nothing, yet its vacuum step lies 0.41 ± 0.05 V from that of the stack with no layer, for an unknown cause. So the zero of these shifts is unsure by about that much, and those from the blank were mostly more negative than the measured ones.", "threshold_shift_of_all_cells_V": {"mean": -0.712, "standard_error": 0.066, "cells": 126, "mean_from_the_stack_with_no_layer": -0.309}, "r2SCAN": {"vacuum_step_hafnia_less_silica_eV": 0.492, "slab_gap_eV": 2.429, "highest_filled_state_shares": {"O": 0.96, "Si": 0.0, "Hf": 0.04, "La": 0.0, "In": 0.0}, "lowest_empty_state_shares": {"O": 0.56, "Si": 0.09, "Hf": 0.01, "La": 0.02, "In": 0.32}, "threshold_shift_V": -1.749, "largest_force_left_eV_per_angstrom": 0.096, "dopants": {"In": {"effective_coordination_number": 4.57, "oxygen_bond_angstrom": 2.121, "share_of_its_oxygens_on_Si": 0.61, "share_of_its_oxygens_on_Hf": 0.35}, "La": {"effective_coordination_number": 4.91, "oxygen_bond_angstrom": 2.412, "share_of_its_oxygens_on_Si": 0.24, "share_of_its_oxygens_on_Hf": 0.76}}, "Si_O_Si_bridges": 38, "oxygens_on_one_Si": 19, "O_O_bonds": 0}, "HSE06_on_that_structure": {"vacuum_step_hafnia_less_silica_eV": 0.47, "slab_gap_eV": 3.491}, "structure_from_the_learned_potentials": {"cell_angstrom": [10.5, 10.5, 31.0], "elements": "O Si Si O O Si Si O O Si O O Si O O O O O Si O O O O O O O O O Si O O Si O O O Si Si O O O Si O O O Si O O Si O O Si Si Si O Si O O O O Si O O Si Si Si O Si Si O O O O Hf Hf O Hf Hf O O O Hf Hf O O O O O O O O O O Hf O O O Hf Hf Hf O O O O O O Hf O Hf O O O O O O O O O Hf Hf Hf O O O Hf O O O Hf O O Hf Hf Hf O O Hf O O Hf O O Hf O Hf La O O O La O In O La O La O O La In O O O In O O In In O In O O O La O", "tags": "100010111110100100110000101010101110111100001000010111000110101000100110121112112212122212122221121221112221121211222221211111121211212222111122111111111111111111111111111111", "positions_angstrom": [[10.392, 0.218, 9.965], [2.773, 7.508, 6.328], [5.548, 6.995, 7.132], [3.584, 1.217, 8.073], [3.705, 10.477, 10.559], [3.217, 6.475, 8.838], [9.512, 5.812, 10.7], [2.466, 2.364, 10.254], [0.366, 6.238, 11.535], [6.675, 2.071, 13.52], [9.85, 2.152, 11.318], [2.497, 7.604, 7.928], [2.719, 8.248, 14.066], [8.548, 8.969, 6.17], [0.393, 4.509, 6.907], [1.999, 7.908, 12.584], [6.854, 7.806, 7.644], [10.115, 5.268, 9.27], [3.596, 1.361, 9.706], [7.009, 8.273, 12.796], [9.142, 8.653, 8.74], [6.147, 5.694, 6.371], [2.276, 0.732, 5.941], [8.913, 0.657, 7.707], [8.802, 4.483, 11.362], [10.33, 0.14, 5.563], [4.119, 9.071, 13.807], [8.212, 4.478, 7.614], [2.348, 3.605, 17.373], [4.796, 1.503, 5.791], [7.659, 2.698, 9.607], [2.027, 4.667, 6.86], [5.863, 5.886, 12.988], [9.303, 9.942, 12.137], [7.789, 2.321, 14.651], [0.05, 9.358, 9.161], [5.917, 3.312, 9.68], [5.65, 3.328, 13.447], [5.958, 0.613, 13.436], [2.86, 6.702, 10.397], [6.69, 4.342, 7.071], [7.545, 0.778, 5.447], [4.416, 7.71, 6.176], [2.776, 3.269, 6.451], [10.304, 0.567, 11.543], [5.593, 3.934, 8.213], [2.401, 5.958, 5.893], [9.656, 5.201, 7.722], [9.346, 6.672, 7.111], [1.088, 0.705, 12.461], [8.824, 0.057, 6.175], [5.243, 4.514, 12.422], [1.556, 7.299, 11.148], [0.829, 8.353, 10.159], [1.202, 10.078, 6.268], [2.55, 5.073, 8.349], [4.798, 6.534, 8.492], [8.429, 6.968, 10.635], [5.875, 4.359, 10.891], [6.364, 1.635, 6.204], [7.421, 2.257, 12.082], [6.475, 1.238, 7.786], [8.484, 2.939, 11.146], [3.366, 1.736, 6.558], [7.773, 1.135, 8.77], [0.888, 9.844, 7.859], [7.046, 6.824, 13.578], [8.456, 7.984, 7.436], [6.737, 3.186, 5.959], [1.616, 9.187, 14.783], [7.498, 0.11, 9.95], [1.851, 8.677, 5.675], [4.29, 8.579, 21.319], [4.501, 2.22, 25.127], [8.52, 6.175, 13.666], [10.373, 8.25, 17.744], [0.727, 6.142, 21.421], [2.75, 1.072, 25.551], [3.179, 1.698, 13.642], [0.786, 4.969, 19.788], [2.747, 10.138, 24.024], [6.253, 10.136, 24.022], [2.859, 9.974, 21.892], [4.5, 3.473, 23.546], [8.129, 1.256, 17.902], [6.252, 8.763, 25.492], [9.75, 8.762, 25.504], [8.011, 8.725, 23.541], [5.451, 1.291, 19.067], [2.748, 6.324, 25.553], [7.883, 4.357, 19.461], [4.5, 0.748, 23.736], [9.748, 4.882, 24.028], [8.0, 6.001, 23.733], [6.251, 1.071, 25.55], [1.224, 0.503, 19.998], [6.543, 5.831, 19.828], [4.5, 7.471, 25.124], [6.401, 10.244, 18.032], [0.992, 8.725, 23.541], [8.002, 3.475, 23.544], [2.195, 7.649, 21.025], [0.741, 3.976, 17.233], [2.5, 1.981, 17.698], [0.999, 0.752, 23.735], [2.747, 4.884, 24.031], [4.499, 5.998, 23.738], [0.953, 9.267, 21.259], [5.07, 9.096, 16.88], [6.252, 3.513, 25.498], [6.153, 9.514, 21.837], [8.002, 0.752, 23.732], [3.002, 6.866, 14.863], [5.569, 4.226, 20.705], [0.999, 3.474, 23.548], [2.746, 8.764, 25.492], [6.25, 6.323, 25.551], [8.002, 2.218, 25.126], [6.25, 4.885, 24.028], [8.168, 8.926, 21.37], [4.501, 8.723, 23.541], [9.714, 2.487, 19.657], [4.582, 6.666, 20.255], [8.614, 0.835, 15.972], [9.954, 4.719, 21.998], [8.603, 4.849, 16.716], [7.79, 8.717, 17.665], [8.002, 7.471, 25.124], [10.001, 7.684, 21.633], [9.746, 3.511, 25.502], [9.719, 4.562, 18.542], [7.845, 6.83, 16.875], [0.997, 7.472, 25.125], [6.675, 7.284, 15.13], [9.747, 6.319, 25.553], [9.75, 10.133, 24.026], [9.75, 1.068, 25.553], [0.998, 5.999, 23.737], [3.637, 4.55, 20.353], [1.739, 7.925, 17.771], [7.886, 10.454, 19.973], [9.713, 0.519, 19.059], [2.75, 3.513, 25.503], [0.999, 2.218, 25.13], [7.101, 2.335, 20.293], [3.213, 4.615, 18.352], [3.052, 2.676, 20.519], [6.201, 6.31, 17.948], [9.552, 4.094, 14.817], [7.378, 7.236, 20.8], [4.068, 0.241, 12.536], [9.67, 7.45, 15.993], [0.832, 2.733, 21.338], [10.251, 1.876, 15.317], [3.88, 7.427, 17.873], [6.53, 0.523, 16.2], [9.347, 6.571, 18.461], [9.884, 8.362, 13.952], [6.1, 9.408, 14.928], [2.931, 3.67, 15.849], [9.766, 10.286, 21.943], [10.109, 9.066, 19.595], [7.871, 8.908, 11.008], [2.48, 4.974, 21.906], [4.243, 9.422, 19.503], [1.988, 2.69, 12.201], [2.728, 4.931, 14.29], [5.068, 2.049, 10.062], [3.339, 0.924, 19.412], [1.048, 3.993, 13.506], [3.629, 4.546, 12.44], [8.373, 9.751, 14.832], [1.815, 1.058, 15.454], [10.239, 10.324, 17.176]]}, "structure_after_r2SCAN": {"cell_angstrom": [10.5, 10.5, 31.0], "elements": "O Si Si O O Si Si O O Si O O Si O O O O O Si O O O O O O O O O Si O O Si O O O Si Si O O O Si O O O Si O O Si O O Si Si Si O Si O O O O Si O O Si Si Si O Si Si O O O O Hf Hf O Hf Hf O O O Hf Hf O O O O O O O O O O Hf O O O Hf Hf Hf O O O O O O Hf O Hf O O O O O O O O O Hf Hf Hf O O O Hf O O O Hf O O Hf Hf Hf O O Hf O O Hf O O Hf O Hf La O O O La O In O La O La O O La In O O O In O O In In O In O O O La O", "tags": "100010111110100100110000101010101110111100001000010111000110101000100110121112112212122212122221121221112221121211222221211111121211212222111122111111111111111111111111111111", "positions_angstrom": [[10.394, 0.241, 9.926], [2.773, 7.508, 6.328], [5.548, 6.995, 7.132], [3.584, 1.217, 8.073], [3.608, 10.5, 10.551], [3.217, 6.475, 8.838], [9.469, 5.812, 10.69], [2.465, 2.43, 10.245], [0.312, 6.261, 11.519], [6.565, 2.107, 13.477], [9.778, 2.11, 11.343], [2.497, 7.604, 7.928], [2.627, 8.279, 14.061], [8.548, 8.969, 6.17], [0.393, 4.509, 6.907], [1.95, 7.903, 12.574], [6.854, 7.806, 7.644], [10.115, 5.268, 9.27], [3.558, 1.382, 9.71], [6.891, 8.29, 12.726], [9.142, 8.653, 8.74], [6.147, 5.694, 6.371], [2.276, 0.732, 5.941], [8.913, 0.657, 7.707], [8.765, 4.471, 11.32], [10.33, 0.14, 5.563], [4.011, 9.113, 13.79], [8.212, 4.478, 7.614], [1.984, 3.697, 17.382], [4.796, 1.503, 5.791], [7.641, 2.695, 9.59], [2.027, 4.667, 6.86], [5.723, 5.933, 12.931], [9.338, 9.871, 12.072], [7.696, 2.374, 14.582], [0.05, 9.358, 9.161], [5.889, 3.301, 9.684], [5.55, 3.372, 13.41], [5.831, 0.662, 13.372], [2.83, 6.7, 10.388], [6.69, 4.342, 7.071], [7.545, 0.778, 5.447], [4.416, 7.71, 6.176], [2.776, 3.269, 6.451], [10.304, 0.541, 11.516], [5.593, 3.934, 8.213], [2.401, 5.958, 5.893], [9.656, 5.201, 7.722], [9.346, 6.672, 7.111], [1.119, 0.712, 12.376], [8.824, 0.057, 6.175], [5.13, 4.548, 12.388], [1.522, 7.297, 11.146], [0.839, 8.359, 10.139], [1.202, 10.078, 6.268], [2.55, 5.073, 8.349], [4.798, 6.534, 8.492], [8.384, 6.961, 10.567], [5.774, 4.373, 10.861], [6.364, 1.635, 6.204], [7.309, 2.288, 12.028], [6.475, 1.238, 7.786], [8.437, 2.927, 11.151], [3.366, 1.736, 6.558], [7.773, 1.135, 8.77], [0.888, 9.844, 7.859], [6.917, 6.855, 13.522], [8.456, 7.984, 7.436], [6.737, 3.186, 5.959], [1.507, 9.216, 14.749], [7.502, 0.107, 9.933], [1.851, 8.677, 5.675], [3.757, 8.673, 21.338], [3.983, 2.336, 25.126], [8.382, 6.191, 13.595], [10.032, 8.312, 17.733], [0.226, 6.246, 21.434], [2.232, 1.188, 25.55], [3.077, 1.801, 13.664], [0.366, 5.046, 19.802], [2.23, 10.254, 24.022], [5.735, 10.252, 24.021], [2.373, 10.103, 21.903], [3.982, 3.589, 23.544], [7.885, 1.358, 17.802], [5.735, 8.88, 25.491], [9.233, 8.879, 25.502], [7.494, 8.841, 23.539], [5.11, 1.298, 18.999], [2.23, 6.441, 25.551], [7.446, 4.467, 19.406], [3.983, 0.865, 23.735], [9.23, 4.999, 24.027], [7.482, 6.117, 23.731], [5.734, 1.188, 25.549], [0.794, 0.671, 20.048], [6.107, 5.928, 19.808], [3.982, 7.587, 25.123], [6.222, 10.384, 17.945], [0.474, 8.841, 23.539], [7.485, 3.591, 23.542], [1.731, 7.741, 21.13], [0.376, 4.06, 17.22], [2.144, 2.076, 17.711], [0.482, 0.868, 23.734], [2.229, 5.0, 24.029], [3.981, 6.114, 23.736], [0.48, 9.378, 21.296], [4.855, 9.226, 16.88], [5.734, 3.629, 25.497], [5.658, 9.638, 21.806], [7.485, 0.868, 23.73], [2.894, 6.902, 14.87], [5.144, 4.323, 20.704], [0.481, 3.59, 23.547], [2.228, 8.88, 25.49], [5.732, 6.439, 25.549], [7.485, 2.335, 25.124], [5.732, 5.001, 24.026], [7.652, 9.049, 21.387], [3.984, 8.84, 23.539], [9.288, 2.601, 19.659], [4.137, 6.757, 20.219], [8.479, 0.873, 15.906], [9.44, 4.841, 21.981], [8.281, 4.898, 16.696], [7.578, 8.803, 17.538], [7.484, 7.587, 25.122], [9.503, 7.802, 21.601], [9.228, 3.627, 25.5], [9.323, 4.609, 18.561], [7.534, 6.861, 16.878], [0.479, 7.588, 25.123], [6.499, 7.324, 15.055], [9.229, 6.435, 25.551], [9.233, 10.249, 24.024], [9.232, 1.184, 25.552], [0.48, 6.116, 23.735], [3.201, 4.684, 20.371], [1.378, 7.9, 17.713], [7.51, 10.518, 19.862], [9.394, 0.614, 19.044], [2.232, 3.63, 25.502], [0.482, 2.334, 25.129], [6.691, 2.444, 20.26], [2.825, 4.714, 18.352], [2.678, 2.788, 20.502], [5.849, 6.425, 17.916], [9.462, 4.156, 14.908], [6.94, 7.371, 20.709], [3.904, 0.304, 12.548], [9.412, 7.434, 15.967], [0.431, 2.856, 21.346], [10.147, 1.905, 15.262], [3.554, 7.584, 17.858], [6.377, 0.597, 16.074], [8.987, 6.638, 18.452], [9.768, 8.338, 13.982], [5.961, 9.442, 14.904], [2.599, 3.721, 15.868], [9.258, 10.39, 21.918], [9.83, 9.169, 19.546], [7.803, 8.902, 11.007], [1.994, 5.052, 21.9], [3.605, 9.49, 19.527], [1.895, 2.766, 12.19], [2.624, 4.959, 14.279], [5.058, 2.022, 10.04], [2.959, 1.02, 19.451], [0.92, 4.1, 13.447], [3.515, 4.576, 12.412], [8.254, 9.801, 14.744], [1.713, 1.107, 15.48], [9.994, 10.398, 17.161]]}, "run_times": ["melt and quench of 2 cells with the learned potential PET-MAD, 64 runs (174 atoms): 2,218 to 4,965 s each on 4 vCPUs (AMD EPYC, Intel Xeon).", "r²SCAN relaxation, 128 runs (174 atoms): 149 to 1,180 s each on 16 vCPUs (AMD EPYC, Intel Xeon).", "HSE06 single point, 4 runs (174 atoms): 470 to 795 s each on 16 vCPUs (AMD EPYC, Intel Xeon)."]}